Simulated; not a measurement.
{"formula": "FeSn2(BO3)2", "space_group": "C2/m", "property": "dielectric response", "method": {"name": "r²SCAN+U+rVV10 (U = 2.5 eV on Fe) finite displacements for the vibrations and the Born charges, by forces and Berry phases, and HSE06 perturbation theory for the electronic permittivity, at 0 K, in its magnetic order and averaged over that order's domains", "program": "dft", "known_error": "In our tests of this method on magnetic insulators in which HSE06 gave a value, most of them with a U, the electronic permittivity was typically 5% from the measured one (12 crystals, whose mean errors reached 10%), and the static one typically 7% (15, many measured at room temperature, whose mean errors reached 21%), but no tested crystal was made of layers or chains."}, "notes": ["The indices and the reflectance, at normal incidence, hold well below the gap and above the vibrations, and the polarisability is by Clausius and Mossotti's relation. A single permittivity is a mean over directions, and the single index and the reflectance follow from the mean electronic permittivity. The principal indices are listed lowest first, and the birefringence is their spread.", "Tensors have x along a and y in the plane of a and b, and a Born tensor is that of the atom at its site's listed position, with a row for each direction of the field. An element's sites are numbered in the structure's order.", "The listed frequencies are harmonic, at Γ and transverse, with each degenerate set given once. Stability away from Γ wasn't calculated.", "The values leave out spin–orbit coupling.", "The remaining notes are on the crystal's structure and ground state.", "In our tests on oxides, the gap in r²SCAN with a U missed measured ones by 0.5 eV on average, and was about as often too wide as too narrow.", "r²SCAN+U+rVV10 can choose the wrong magnetic order, or give one to a crystal that really has none."], "caution": "Some of these results are doubtful; see the notes after them.", "values": {"static_permittivity": 11.7, "electronic_permittivity": 4.47, "ionic_permittivity": 7.22, "refractive_index": 2.12, "principal_refractive_indices": [2.014, 2.103, 2.224], "birefringence": 0.21, "reflectance_below_the_gap": 0.128, "electronic_polarisability_Å3_per_formula_unit": 18.1, "static_permittivity_tensor": [[12.7, 0, -0.21], [0, 13.8, 0], [-0.21, 0, 8.53]], "electronic_permittivity_tensor": [[4.2, 0, 0.18], [0, 4.95, 0], [0.18, 0, 4.28]], "born_charges_e": [{"site": "Fe", "mean": 2.53, "tensor": [[2.77, 0, -0.14], [0, 2.94, 0], [-0.34, 0, 1.88]]}, {"site": "Sn", "mean": 2.97, "tensor": [[3.62, 0, 0.21], [0, 2.31, 0], [0.22, 0, 2.99]]}, {"site": "B", "mean": 1.96, "tensor": [[1.83, 0, 1.04], [0, 1.96, 0], [1.54, 0, 2.09]]}, {"site": "O1", "mean": -2.11, "tensor": [[-2.39, 0, -0.49], [0, -0.96, 0], [-0.76, 0, -2.97]]}, {"site": "O2", "mean": -2.04, "tensor": [[-2.22, -0.18, -0.34], [-0.79, -2.39, -0.15], [-0.41, 0.1, -1.52]]}], "infrared_active_frequencies_cm-1": [118, 164, 187, 207, 247, 250, 312, 321, 387, 521, 675, 701, 913, 1194, 1295], "permittivity_that_each_adds": [1.03, 0.73, 0.85, 1.07, 0.69, 0.3, 1.41, 0.37, 0.16, 0.08, 0.04, 0.14, 0.01, 0.12, 0.24], "other_optical_frequencies_cm-1": [80, 81, 153, 160, 220, 284, 285, 305, 389, 550, 645, 748, 921, 1158, 1261], "highest_polar_longitudinal_frequency_cm-1": 1404}, "structure": {"cell": {"a": 8.021, "b": 5.64, "c": 6.283, "beta": 96.93}, "sites": [["Fe", "2a", 0, 0, 0], ["Sn", "4i", 0.2901, 0, 0.6714], ["B", "4i", 0.3982, 0, 0.1517], ["O", "4i", 0.2568, 0, 0.0064], ["O", "8j", -0.0192, 0.2938, 0.2241]], "relaxed_in": "r²SCAN+U+rVV10 (U = 2.5 eV on Fe)", "starting_structure": "a calculated one from the Open Quantum Materials Database"}, "ground_state": {"method": "r²SCAN+U+rVV10", "program": "dft", "energy_above_hull_meV_per_atom": 152, "magnetic_order": "antiferromagnetic"}, "notes_on_the_results": {"notes": ["Those differ slightly, which adds to the error of any difference between the runs, and can by itself fail a check.", "Perturbation theory here doesn't take r²SCAN with spin, so the electronic permittivity is HSE06's, on the same structure. The field's k-mesh was a little too coarse. So HSE06's response is corrected by half of the change that PBEsol+U shows from that mesh to a converged one, since HSE06's electronic permittivity changed by about that share in our tests. Uncorrected, the mean electronic permittivity is 4.43.", "Light that passes straight through the layers has indices of 2.048 and 2.224, which differ by 0.176.", "For a field straight across the layers the static permittivity is 8.53. Of the 7.22 that the ions add to the mean permittivity, 1.41 comes from the vibration at 312 cm⁻¹ (kinetic energy 57% O, 18% Fe and 17% Sn), 1.07 from that at 207 cm⁻¹ (59% Fe and 40% O) and 1.03 from that at 118 cm⁻¹ (41% Sn, 33% O and 18% Fe). The polar vibrations' mean frequency, weighted by what each adds and taken over inverse squares, is 197 cm⁻¹.", "The lowest optical vibration's kinetic energy is 96% Sn, and the highest one's 76% B and 24% O.", "The structure's symmetry forbids piezoelectricity.", "For comparison, the crystal was relaxed again and calculated wholly in PBEsol, with a U of 3.5 eV on Fe, without dispersion forces. Its volume there is 1.6% larger. Its gap on the k-mesh is then 1.78 eV. That gives a mean electronic permittivity of 5.00 and a static one of 12.6, with the lowest vibration at 60 cm⁻¹. That relaxation, and any run in PBEsol with phonons or Berry phases, count in this record's times, but not in its values.", "The remaining notes are on the crystal's structure and ground state.", "The crystal's relaxation moved far from the starting structure."]}, "run_times": {"this_property": ["r²SCAN+U+rVV10 finite-difference Γ-point phonons with their ground state (22 atoms, 60 k-points, spin-polarised): 12 min on 16 vCPUs (AMD EPYC).", "r²SCAN+U+rVV10 single point with Berry-phase polarisation, 34 runs (22 atoms, 96 k-points, spin-polarised): 17 to 60 s each on 16 vCPUs, summing to 29 min.", "HSE06 single point (22 atoms, 24 k-points, spin-polarised): 8.2 min on 16 vCPUs (AMD EPYC).", "HSE06 DFPT permittivity and Born charges with their ground state (22 atoms, 24 k-points, spin-polarised): 31 min on 32 vCPUs (AMD EPYC).", "PBEsol+U single point, 6 runs (22 atoms, spin-polarised): from 10 s (24 k-points, light settings) to 30 s (40 k-points) on 4 vCPUs (AMD EPYC), summing to 91 s.", "PBEsol+U single point (22 atoms, 140 k-points, spin-polarised): 18 s on 16 vCPUs (AMD EPYC).", "PBEsol+U search for the lowest filling of the orbitals, 3 runs (22 atoms, 12 k-points, spin-polarised, light settings): 7 to 47 s each on 4 vCPUs (AMD EPYC), summing to 67 s.", "PBEsol+U single point with band energies, 4 runs (22 atoms, 140 k-points, spin-polarised): from 11 s (bands at 30 k-points) to 34 s (bands at 156 k-points) on 16 vCPUs (AMD EPYC), summing to 98 s.", "PBEsol+U DFPT permittivity and Born charges with their ground state (22 atoms, 24 k-points, spin-polarised): 1.8 min on 16 vCPUs (AMD EPYC).", "PBEsol+U DFPT permittivity and Born charges with their ground state (22 atoms, 60 k-points, further k-points of its own for the field's response, spin-polarised): 1.9 min on 16 vCPUs (AMD EPYC).", "PBEsol+U relaxation, 2 runs (22 atoms, spin-polarised): 24 s (140 k-points, 2 steps) and 51 s (40 k-points, 13 steps) on 16 vCPUs (AMD EPYC).", "PBEsol+U DFPT Γ-point phonons, permittivity and Born charges with their ground state (22 atoms, 60 k-points, further k-points of its own for the field's response, spin-polarised): 4.0 min on 16 vCPUs (AMD EPYC).", "Together these used 32 vCPU-hours."]}}